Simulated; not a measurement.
{"formula": "CsRbTlBi", "space_group": "Imm2", "property": "optical response and colour of a metal", "method": {"name": "r²SCAN+rVV10", "program": "dft", "known_error": "In our tests on 21 metals, its reflectance near 633 nm missed the measured one by 4 percentage points in the median, but by 19 to 28 in copper, TiN and AuAl₂, and in an earlier test by 38 in VN."}, "notes": ["The spectrum is that of independent particles, without local fields or spin–orbit coupling. The free electrons' damping isn't calculated, but taken as 0.1 eV. The transitions between bands are smeared by 0.1 eV, and their lifetimes, which would smooth peaks and dips, are left out.", "A reflectance is a flat surface's at normal incidence, and the colour is that of its mirror reflection in daylight. They and ε are means over polarisations. The film is free-standing and has that mean ε, and the sunlight is AM1.5G. The sphere is far smaller than the wavelength, and a value for a range is a mean over photon energy. The dip is the lowest clear local minimum from 390 to 750 nm, and its place is only rough."], "caution": "Some of these results are doubtful; see the notes after them.", "values": {"unscreened_plasma_energy_of_free_electrons_eV": null, "polarisation_of_plasmon_and_onset": "none, as they are those of the mean ε", "lowest_plasmon_eV": null, "interband_onset_eV": 0.63, "reflectance_percent": {"450 nm": 34, "550 nm": 30, "633 nm": 27, "650 nm": 27}, "permittivity_at_633_nm": {"ε1": 5.4, "ε2": 6.5}, "dip_in_reflectance": {"wavelength_nm": 630, "reflectance_percent": 27}, "interband_ε2": {"0.5 eV": 0.02, "0.75 eV": 5.8, "1 eV": 10, "1.25 eV": 15, "1.5 eV": 11, "2 eV": 6.3, "3 eV": 9.2, "5 eV": 3.2}, "colour_CIELAB": {"L*": 61, "a*": -1, "b*": -7, "C*": 7}, "sunlight_absorbed_by_an_opaque_piece_percent": 65, "daylight_through_a_10_nm_film_percent": 48, "width_of_hyperbolic_range_eV": 0.0, "absorption_of_a_small_sphere_in_water_um2_per_um3": {"400 to 700 nm": 12, "700 to 1350 nm": 6.6}, "mean_interband_ε2_from_800_to_2500_nm": 9.1}, "structure": {"cell": {"a": 4.789, "b": 6.261, "c": 11.559}, "sites": [["Cs", "2a", 0, 0, 0], ["Rb", "2b", 0, 0.5, 0.1908], ["Tl", "2b", 0, 0.5, 0.762], ["Bi", "2a", 0, 0, 0.4283]], "relaxed_in": "r²SCAN+rVV10", "starting_structure": "a calculated one from the Alexandria database"}, "ground_state": {"method": "r²SCAN+rVV10", "program": "dft", "energy_above_hull_meV_per_atom": 12, "magnetic_order": "none"}, "notes_on_the_results": {"notes": ["In this method it is a semimetal, whose few free carriers depend on how the Fermi level is smeared. Their plasma energy comes out about 0.6 eV (0.7 along a, 0.4 along b and 0.7 along c), which is too rough to count as a value, and the plasmon gets none either.", "Up to 8 eV, the mean ε₂ of the transitions between bands has local peaks of 15 at 1.2 eV, 9.8 at 3.3 eV and 3.3 at 6.8 eV. It first reaches 1 at 0.63 eV.", "At 633 nm, by axis, ε is 7.9 + 11i along a, 4.3 + 2.3i along b and 4.1 + 6.3i along c. Depending on the polarisation, it reflects 38% along a, 15% along b and 28% along c, a contrast of 22 points by the unrounded values.", "Between 0.5 and 5 eV, a small sphere of it in water absorbs with its most prominent peak at 4.92 eV, where its cross-section for each volume is 170 μm² per μm³ and ε is −3.0 + 2.1i for the polarisation that absorbs most. The sphere's plasmon needs ε₁ near −3.5 and a small ε₂.", "From 2.66 eV to 5.28 eV, ε₁ is negative for one polarisation and positive for another, and that is the widest of several such stretches. But to count as hyperbolic it has to be larger in size than ε₂ in both, and no such range is 0.05 eV wide. Within that stretch it comes nearest at 3.82 eV, where ε is −4.7 + 5.6i along a, 3.9 + 4.8i along b and 0.21 + 15i along c.", "The remaining notes are on the crystal's structure and ground state.", "The ground state's bands, in r²SCAN+rVV10, touch or overlap only slightly, and that functional can close a real gap.", "Spin–orbit coupling takes the ground state's density of states at the Fermi level from 0.14 to 0.34 per eV per atom."]}, "run_times": {"this_property": ["r²SCAN+rVV10 single point with independent-particle optics (4 atoms, 360 k-points, 180-point k-mesh for the optics, 69 bands, k·p interpolation between the k-points): 75 s on 4 vCPUs (Intel Xeon)."]}}